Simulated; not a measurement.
{"formula": "Mg3Pd2Al9", "space_group": "Immm", "property": "optical response and colour of a metal", "method": {"name": "r²SCAN", "program": "dft", "known_error": "In our tests on 21 metals, its reflectance near 633 nm missed the measured one by 4 percentage points in the median, but by 19 to 28 in copper, TiN and AuAl₂, and in an earlier test by 38 in VN."}, "notes": ["The spectrum is that of independent particles, without local fields or spin–orbit coupling. The free electrons' damping isn't calculated, but taken as 0.1 eV. The transitions between bands are smeared by 0.1 eV, and their lifetimes, which would smooth peaks and dips, are left out.", "A reflectance is a flat surface's at normal incidence, and the colour is that of its mirror reflection in daylight. They and ε are means over polarisations. The film is free-standing and has that mean ε, and the sunlight is AM1.5G. The sphere is far smaller than the wavelength, and a value for a range is a mean over photon energy.", "The lowest plasmon is taken as the first energy at which ε₁ rises through zero with an ε₂ under 2, or under 5 if that zero is sharp. The strongest peak of energy loss can lie far higher. Over 8 eV ε₁ often grazes zero, so the plasmon can be many eV wide, and another zero could have counted. Its energy hasn't been tested against measurement."], "structure": {"cell": {"a": 4.211, "b": 9.981, "c": 11.568}, "sites": [["Mg", "2a", 0, 0, 0], ["Mg", "4i", 0, 0, 0.2919], ["Pd", "4h", 0, 0.1628, 0.5], ["Al", "2d", 0.5, 0, 0.5], ["Al", "8l", 0, 0.2875, 0.1415], ["Al", "8l", 0, 0.3694, 0.364]], "relaxed_in": "r²SCAN", "starting_structure": "a calculated one from the Alexandria database"}, "values": {"unscreened_plasma_energy_of_free_electrons_eV": 5.38, "least_unscreened_plasma_energy_over_polarisations_eV": 4.74, "polarisation_of_plasmon_and_onset": "along c", "lowest_plasmon_eV": 14.77, "interband_onset_eV": null, "reflectance_percent": {"450 nm": 74, "550 nm": 69, "633 nm": 69, "650 nm": 69}, "permittivity_at_633_nm": {"ε1": -12, "ε2": 39}, "interband_ε2": {"0.5 eV": 64, "0.75 eV": 50, "1 eV": 39, "1.25 eV": 38, "1.5 eV": 44, "2 eV": 37, "3 eV": 15, "5 eV": 4.2}, "plasmonic_quality_−ε1/ε2_at_633_nm": 0.32, "colour_CIELAB": {"L*": 87, "a*": 1, "b*": -3, "C*": 3}, "sunlight_absorbed_by_an_opaque_piece_percent": 30, "daylight_through_a_10_nm_film_percent": 11, "width_of_hyperbolic_range_eV": 0.0, "absorption_of_a_small_sphere_in_water_um2_per_um3": {"400 to 700 nm": 8.1, "700 to 1350 nm": 3.3}, "mean_interband_ε2_from_800_to_2500_nm": 45}, "ground_state": {"method": "r²SCAN", "program": "dft", "energy_above_hull_meV_per_atom": 88, "magnetic_order": "none"}, "notes_on_the_results": {"notes": ["The free electrons' plasma energy is 5.38 eV (5.7 along a, 4.7 along b and 5.7 along c). The plasmon is given for light polarised along c, where the crystal conducts best. With the transitions between bands, the lowest plasmon lies at 14.77 eV, where that polarisation's ε₁ rises through zero and ε₂, with the free electrons' part, is 0.34.", "For light polarised along c, the ε₂ of the transitions between bands is already over 1 at 0.3 eV, the lowest energy that is looked at, so no onset is given. A clear window, in which it stays under 1 just above the plasmon, is looked for only where the plasmon lies under 5 eV.", "At 633 nm, depending on the polarisation, it reflects 66% along a, 73% along b and 69% along c, a contrast of 7 points.", "The absorption of a small sphere of it in water has no strong, clear peak between 0.5 and 5 eV, but rises to 95 μm² per μm³ by 5 eV. The sphere's plasmon needs ε₁ near −3.5 and a small ε₂.", "From 0.91 eV to 1.59 eV, ε₁ is negative for one polarisation and positive for another. But to count as hyperbolic it has to be larger in size than ε₂ in both, and no such range is 0.05 eV wide. Within that stretch it comes nearest at 1.25 eV, where ε is −3.5 + 35i along a, 14 + 48i along b and −10 + 37i along c."]}, "run_times": {"this_property": ["r²SCAN single point with independent-particle optics (14 atoms, 288 k-points, 144-point k-mesh for the optics, 131 bands, k·p interpolation between the k-points): 2.3 min on 4 vCPUs (Intel Xeon)."]}}